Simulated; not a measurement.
{"formula": "Na4P2S6", "space_group": "C2/m", "property": "effective masses", "method": {"name": "r²SCAN without spin–orbit coupling or phonons, as the bare bands' conductivity masses, averaged over each edge's carriers at 300 K", "program": "The DFT code and BoltzTraP2 26.3.1", "known_error": "In our tests against HSE06 with spin–orbit coupling, r²SCAN's mean masses were 8% off for the electrons of 12 semiconductors and 13% off for the holes of nine, which were mostly too light."}, "notes": ["A carrier's mass is the harmonic mean over directions.", "The distance to the next band is the least at one k-point, among the states within 0.1 eV of the edge.", "Coordinates of k are in the reciprocal axes of the conventional cell.", "The remaining notes are on the crystal's structure and ground state.", "The gap in r²SCAN is typically 20 to 30% too narrow, by our tests."], "caution": "The crystal's structure or ground state is in some doubt; see the notes after the results.", "structure": {"cell": {"a": 6.747, "b": 11.214, "c": 7.53, "beta": 107.03}, "sites": [["Na", "4g", 0, 0.1627, 0], ["Na", "4h", 0, 0.3159, 0.5], ["P", "4i", 0.4457, 0, 0.8421], ["S", "4i", 0.2947, 0, 0.2426], ["S", "8j", 0.2232, 0.3488, 0.2314]], "relaxed_in": "r²SCAN", "starting_structure": "a calculated one from the Materials Project"}, "values": {"electron_mass_mₑ": 0.7, "electron_masses_by_direction_mₑ": {"at 30° from the normal to the ab plane": 0.51, "along b": 0.55, "at 30° from a": 2.0}, "electron_density_of_states_mass_mₑ": 0.77, "effective_density_of_conduction_states_at_300_K_per_cm3": 1.7e+19, "conduction_bottom_at": "zone-boundary point k = (0, 0, 0.5)", "distance_to_the_next_conduction_band_eV": 0.7, "hole_mass_mₑ": 1.7, "hole_masses_by_direction_mₑ": {"along b": 0.76, "at 24° from the normal to the bc plane": 3.5, "at 24° from c": 7.4}, "hole_density_of_states_mass_mₑ": 3.0, "effective_density_of_valence_states_at_300_K_per_cm3": 1.3e+20, "valence_top_at": "zone-boundary point k = (0, 1, 0)", "distance_to_the_next_valence_band_eV": 0.19}, "ground_state": {"method": "r²SCAN", "program": "dft", "energy_above_hull_meV_per_atom": 0, "magnetic_order": "none"}, "notes_on_the_results": {"notes": ["The remaining notes are on the crystal's structure and ground state.", "Learned potentials relaxed some other structures of this formula and put them higher, and DFT didn't calculate them, so one may still be lower."]}, "run_times": {"this_property": ["r²SCAN single point with band energies, 5 runs (12 atoms, 32 k-points): from 6 s (bands at 63 k-points) to 14 s (bands at 284 k-points) on 16 vCPUs (AMD EPYC), summing to 49 s.", "r²SCAN single point with band energies (12 atoms, 32 k-points, bands at 5 k-points): 7 s on 4 vCPUs (AMD EPYC).", "BoltzTraP2, band interpolation and Boltzmann transport (12 atoms, 4 bands, 568 irreducible k-points): 25 s on 4 vCPUs (AMD EPYC).", "Together these used 15 vCPU-minutes."]}}